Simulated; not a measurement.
{"formula": "Ga4Sb3As", "space_group": "P-43m", "property": "point defect", "of": {"defect": "Mn on Ga's site"}, "method": {"name": "r²SCAN+rVV10 supercell at one k-point, searched from several starting structures in PBEsol, corrected for its size, and set against HSE06's band edges", "program": "VASP 6.6.1, with our DFT code for the band edges and the permittivity, and pydefect 0.10.1 for the correction", "known_error": "Twenty-nine levels of Ti to Cu, nearly all in tetrahedral semiconductors, were 0.2 eV from measured ones on average, but both in gaps of over 3.5 eV were 0.8 too high; formation energies were 0.5 eV off for Schottky and Frenkel pairs, nearly all in halides, and a like calculation of neutral oxygen vacancies was 0.8 eV off."}, "notes": ["Charges from +4 to −2 were calculated, in a supercell of 48 atoms whose images lie 10.4 Å apart. There, at one mean-value k-point, away from Γ, VASP relaxed 36 defect structures with PBEsol, and then, with r²SCAN+rVV10, the best at each charge that the defect held. A relaxation stops, often at its first step in the second functional, once it is predicted to gain under 4 meV more in the first or 8 meV in the second, and that gain is counted. One that runs out of steps may have up to 50 meV left. The size correction (after Kumagai and Oba) uses a static permittivity of 14.5, from our DFT code's perturbation theory with r²SCAN. That functional gives this crystal a direct gap of only 0.37 eV, so the permittivity is a rough one, from a coarse k-mesh that avoids the points of high symmetry.", "Where Mn has a partly filled d or f shell, its levels are less sure, since r²SCAN misplaces such a shell.", "Only the nearest neighbours are listed, so longer bonds may be left out.", "The remaining notes are on the crystal's structure and ground state.", "With spin–orbit coupling a gap in r²SCAN+rVV10 is usually too narrow, so it needn't be nearer the real one than the gap without."], "caution": "Some of these results are doubtful; see the notes after them.", "values": {"host_band_gap_eV": 0.47, "stable_charges": [0, -1], "further_charges_may_be_stable": true, "transition_levels": [{"charges": "0/-1", "above_valence_band_eV": null, "below_conduction_band_eV": null}], "formation_energy_with_fermi_level_at_valence_band_top_eV": {"0": null, "-1": 1.06}, "formation_energy_with_fermi_level_in_mid_gap_eV": 0.83, "growth_for_these_energies": {"favours_the_defect": "most", "chemical_potentials_from_elements_at_0_K_eV": {"Mn": -0.29, "Ga": -0.22}, "in_equilibrium_with": ["the phases into which the crystal would decompose, in its place", "solid GaAs from the Materials Project", "solid MnSb from the Materials Project"]}, "unpaired_electrons": {"-1": 5}}, "structure": {"cell": {"a": 5.993}, "sites": [["Ga", "4e", 0.241, 0.241, 0.241], ["Sb", "3c", 0, 0.5, 0.5], ["As", "1a", 0, 0, 0]], "relaxed_in": "r²SCAN+rVV10", "starting_structure": "an ordered model of a disordered alloy, made by putting other elements into a structure from the Materials Project or the Crystallography Open Database and relaxing it with the learned potential PET-OMat"}, "ground_state": {"method": "r²SCAN+rVV10", "program": "our DFT code", "energy_above_hull_meV_per_atom": 24, "magnetic_order": "none"}, "notes_on_the_results": {"notes": ["Aligned by the mean electrostatic potential, HSE06's valence-band top lies 0.14 eV below r²SCAN+rVV10's, and its conduction-band bottom 0.23 eV above r²SCAN+rVV10's, whose gap is 0.10 eV with the supercell's settings. Spin–orbit coupling is left out, and may narrow that gap by up to a few tenths of an eV. Unless it is said below, a deep level stays put while those edges move, so its depth changes by that edge's shift.", "The level (0/−1) isn't given: a further hole may well be held like the one before it, but this method can't show how deeply. It isn't known whether the defect can turn positive.", "At a charge of −1, with five unpaired electrons and 93% of the atoms' spin on one Mn, it has 1 As at 2.49 Å and 3 Sb at 2.67 Å, where Ga had 1 As at 2.50 Å and 3 Sb at 2.63 Å.", "These energies put the crystal 24 meV per atom above its competing phases of other formulas, which is within the functional's error, so it is taken as level with them, which narrows the chemical potentials' range or fixes them.", "These further numbers aren't settled. By r²SCAN+rVV10's own states, at +4, +2, +1, 0, −1 and −2, (0/−1) lies 0.07 eV inside the valence band.", "These numbers aren't settled, and are only for information. With the Fermi level at the valence-band top, the formation energy came out at 1.04 eV or less at a charge of 0. A bound isn't a run's energy, but that of the next charge with a weakly bound carrier added.", "With the Fermi level at the valence-band top, the formation energy is 6.42 eV at a charge of +4 and 1.55 eV at +1. By these runs those charges are never stable, and in a larger cell the defect may not keep them.", "Elemental Mn is taken as antiferromagnetic, body-centred cubic δ-Mn. That came out below α-Mn, the real form at room temperature, in the collinear magnetic orders that we calculated.", "The remaining notes are on the crystal's structure and ground state.", "In r²SCAN+rVV10, a gap as narrow as this crystal's is often half the real one, or less."]}, "run_times": {"this_property": ["Our DFT code, r²SCAN single point, 2 runs (8 atoms): 6 s (54 k-points) and 9 s (256 k-points) on 4 vCPUs (AMD EPYC).", "Our DFT code, r²SCAN single point with band energies, 4 runs (8 atoms): from 7 s (108 k-points, bands at 3 k-points) to 15 s (108 k-points, bands at 51 k-points) on 4 vCPUs (AMD EPYC), summing to 39 s.", "Our DFT code, HSE06 single point with band energies, 2 runs (8 atoms, 5×5×5 k-mesh): 58 s (bands at 3 k-points) and 59 s (bands at 1 k-point) on 16 vCPUs (AMD EPYC).", "Our DFT code, r²SCAN DFPT permittivity and Born charges with their ground state (8 atoms, 54 k-points): 1.9 min on 4 vCPUs (AMD EPYC).", "Our DFT code, r²SCAN DFPT Γ-point phonons with their ground state (8 atoms, 54 k-points): 10 min on 4 vCPUs (AMD EPYC).", "pydefect, finite-size charge corrections, 34 runs: 2 to 3 s each on 4 vCPUs, summing to 79 s.", "Its runs, timed or not, include those on the perfect crystal, and any on an element, but not those behind its hull of competing phases."]}}